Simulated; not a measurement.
{"formula": "Y3Rh2Ga4", "space_group": "C2/m", "property": "optical response and colour of a metal", "method": {"name": "r²SCAN", "program": "dft", "known_error": "In our tests on 21 metals, its reflectance near 633 nm missed the measured one by 4 percentage points in the median, but by 19 to 28 in copper, TiN and AuAl₂, and in an earlier test by 38 in VN."}, "notes": ["The spectrum is that of independent particles, without local fields or spin–orbit coupling. The free electrons' damping isn't calculated, but taken as 0.1 eV. The transitions between bands are smeared by 0.1 eV, and their lifetimes, which would smooth peaks and dips, are left out.", "A reflectance is a flat surface's at normal incidence, and the colour is that of its mirror reflection in daylight. They and ε are means over polarisations. The film is free-standing and has that mean ε, and the sunlight is AM1.5G. The sphere is far smaller than the wavelength, and a value for a range is a mean over photon energy.", "The lowest plasmon is taken as the first energy at which ε₁ rises through zero with an ε₂ under 2, or under 5 if that zero is sharp. The strongest peak of energy loss can lie far higher. Over 8 eV ε₁ often grazes zero, so the plasmon can be many eV wide, and another zero could have counted. Its energy hasn't been tested against measurement."], "values": {"unscreened_plasma_energy_of_free_electrons_eV": 3.81, "least_unscreened_plasma_energy_over_polarisations_eV": 2.79, "polarisation_of_plasmon_and_onset": "in the direction in which the crystal conducts best", "lowest_plasmon_eV": 14.32, "interband_onset_eV": null, "reflectance_percent": {"450 nm": 48, "550 nm": 53, "633 nm": 59, "650 nm": 60}, "permittivity_at_633_nm": {"ε1": -5.5, "ε2": 17}, "interband_ε2": {"0.5 eV": 65, "0.75 eV": 46, "1 eV": 40, "1.25 eV": 31, "1.5 eV": 24, "2 eV": 16, "3 eV": 11, "5 eV": 7.8}, "plasmonic_quality_−ε1/ε2_at_633_nm": 0.33, "colour_CIELAB": {"L*": 78, "a*": 3, "b*": 6, "C*": 6}, "sunlight_absorbed_by_an_opaque_piece_percent": 39, "daylight_through_a_10_nm_film_percent": 30, "width_of_hyperbolic_range_eV": 0.0, "absorption_of_a_small_sphere_in_water_um2_per_um3": {"400 to 700 nm": 20, "700 to 1350 nm": 5.0}, "mean_interband_ε2_from_800_to_2500_nm": 39}, "structure": {"cell": {"a": 10.804, "b": 4.211, "c": 8.509, "beta": 112.65}, "sites": [["Y", "2a", 0, 0, 0], ["Y", "4i", 0.3148, 0, 0.36], ["Rh", "4i", 0.3985, 0, 0.7336], ["Ga", "4i", 0.0216, 0, 0.3593], ["Ga", "4i", 0.2661, 0, 0.9251]], "relaxed_in": "r²SCAN", "starting_structure": "a calculated one from the Alexandria database"}, "ground_state": {"method": "r²SCAN", "program": "dft", "energy_above_hull_meV_per_atom": 52, "magnetic_order": "none"}, "notes_on_the_results": {"notes": ["The free electrons' plasma energy is 3.81 eV (4.8 along b, 3.5 at 37° from c and 2.8 at 14° from a). The plasmon is given for light polarised in the direction in which the crystal conducts best. With the transitions between bands, the lowest plasmon lies at 14.32 eV, where that polarisation's ε₁ rises through zero and ε₂, with the free electrons' part, is 0.60.", "For light polarised in the direction in which the crystal conducts best, the ε₂ of the transitions between bands is already over 1 at 0.3 eV, the lowest energy that is looked at, so no onset is given. A clear window, in which it stays under 1 just above the plasmon, is looked for only where the plasmon lies under 5 eV.", "At 633 nm, by axis, ε is −9.8 + 16i along b, −6.9 + 15i at 46° from a and 0.22 + 18i at 23° from c. Depending on the polarisation, the reflectance runs from 53 to 65%, a contrast of 12 points.", "The absorption of a small sphere of it in water has no strong, clear peak between 0.5 and 5 eV, but rises to 63 μm² per μm³ by 5 eV. The sphere's plasmon needs ε₁ near −3.5 and a small ε₂.", "From 2.30 eV to 4.35 eV, ε₁ is negative for one polarisation and positive for another, and that is the widest of several such stretches. But to count as hyperbolic it has to be larger in size than ε₂ in both, and no such range is 0.05 eV wide. Within that stretch it comes nearest at 3.64 eV, where ε is −3.0 + 9.9i at 55° from c and 3.3 + 11i at 32° from a."]}, "run_times": {"this_property": ["r²SCAN single point with independent-particle optics (9 atoms, 384 k-points, 96-point k-mesh for the optics, 138 bands, k·p interpolation between the k-points): 44 s on 16 vCPUs (AMD EPYC)."]}}